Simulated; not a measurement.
{"formula": "Ca2H2(CN2)", "space_group": "P-3m1", "property": "spin–orbit splittings at the band edges", "method": {"name": "r²SCAN with spin–orbit coupling", "program": "dft", "known_error": "In our tests on 11 semiconductors with no atom heavier than tellurium, r²SCAN's split-off energies were typically 5% under the measured ones (in Carrier and Wei, arXiv:cond-mat/0403409), while its gaps are usually too narrow, and its spin splittings have had only one test against measurement (Sakano et al., arXiv:1205.3005)."}, "notes": ["The bands, and so the gap, were made self-consistent with spin–orbit coupling, with no atom moved.", "The crystal has an inversion, which with time reversal keeps every level twofold, so no band's spins are split.", "Coordinates of k are in the reciprocal axes of the conventional cell.", "The remaining notes are on the crystal's structure and ground state.", "The gap in r²SCAN is typically 20 to 30% too narrow, by our tests."], "structure": {"cell": {"a": 3.739, "c": 8.048}, "sites": [["Ca", "2d", "1/3", "2/3", 0.3017], ["C", "1a", 0, 0, 0], ["N", "2c", 0, 0, 0.1526], ["H", "2d", "1/3", "2/3", 0.5911]], "relaxed_in": "r²SCAN", "starting_structure": "a calculated one from the Alexandria database"}, "values": {"r²SCAN_gap_without_the_coupling_eV": 3.28, "r²SCAN_gap_with_the_coupling_eV": 3.28, "valence_top_at": "near k = (0.14, 0, 0)", "conduction_bottom_at": "L", "valence_spin_splitting_meV": 0, "valence_spin_splitting_coefficient_α_eV_Å": 0, "conduction_spin_splitting_meV": 0, "conduction_spin_splitting_coefficient_α_eV_Å": 0}, "ground_state": {"method": "r²SCAN", "program": "dft", "energy_above_hull_meV_per_atom": 18, "magnetic_order": "none"}, "notes_on_the_results": {"notes": ["Without the coupling, neither edge is a threefold level that lies clear of the other bands, so no split-off energy is given."]}, "run_times": {"this_property": ["r²SCAN+SOC single point with band energies (7 atoms, 108 k-points, with a search for the band edges over many further k-points): 3 s on 16 vCPUs (Intel Xeon)."]}}